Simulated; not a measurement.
{"material": "amorphous TiO₂", "defect": "interstitial Ag", "method": "These results are calculated by density functional theory, in the hybrid HSE06 unless a key names another functional. The film is modelled by 6 periodic cells, with no surface, which were chosen from 8 for a low energy and a wide gap. First the learned potential PET-MAD-S 1.6 quenched them from the melt at about 50 K/ps, with springs to keep hot anions from pairing. r²SCAN then aged each by keeping whichever of over 100 local disturbances lowered it, and r²SCAN+rVV10 relaxed it to zero stress. Plain r²SCAN then relaxed its atoms once more. Each site is a random hollow of a cell. The film only relaxes about the defect, and isn't melted or annealed with it, so an impurity that was there during growth may be bonded otherwise. The search can move the defect by a bond or more, and to another place at each charge. Our plane-wave PAW DFT code relaxed each charge at fixed volume and spin, first in r²SCAN (500 eV) from distorted starts and from the neighbouring charges' structures, and then in HSE06 (450 eV) from the best of those, at Γ. Spin–orbit coupling and zero-point motion are left out. Charged cells have Kumagai and Oba's correction, and vertical levels that of Gake et al., both in our own code, with the film's dielectric constants from perturbation theory in r²SCAN, at Γ in one to three of its cells.", "known_error": "In our tests, mostly on vacancies, H and main-group guests in oxides and nitrides, a site's thermodynamic level in HSE06 moved by 0.05 eV in VASP at the same structures (root mean square), by 0.2 in a cell four times as large, and by 0.2 with 60% more starts, which moved a mean of six sites by 0.1. Most hardly moved, and a few by 1 eV or more. Those starts moved HSE06's vertical levels by 0.4 eV, and formation energies in both HSE06 and r²SCAN by 0.2, apart from two sites in Si₃N₄. Where we compared them, HSE06's gaps of such cells lay from about 1.5 eV under measured ones (SiO₂ and AlN) to about 1 over (Nb₂O₅), so whether a level near an edge is in a real film's gap isn't settled.", "check_against_measurements": "In HSE06, eleven vertical levels in amorphous oxides were 0.9 eV from measured absorption, photoemission and detrapping energies (root mean square), which misses our bar of 0.6, though an absorption also has the attraction that these leave out. The error in a change was 1.2 eV, against 2.1 for predicting none. HSE06's thermodynamic levels in two silicate glasses failed against redox potentials in melts: under 80% of pairs were in order, and changes were worse than predicting none. A melt compensates each charge and these cells don't, and the errors follow the defect's charge, by about 1 eV for each unit.", "definitions": "A level is the Fermi level at which two relaxed charges are equal in energy, whatever barrier lies between them. A vertical level keeps the atoms of its first charge, and has no attraction between electron and hole. Each method's edges are its own highest filled and lowest empty levels of the same cell with nothing added. They can be tail states, and they and the film's own traps can lie on the miscoordinated atoms that a fast quench leaves. U is the level at which a charge gains an electron less that at which it loses one. It is given only at sites where every carrier is on or beside the defect, and the spin on the Ag changes in both steps with no bond between anions made or broken, so its mean needn't be the difference of the mean levels. A carrier counts as spread if under about half of it lies in a sphere of 15 atoms' volume. So small a cell can't hold a shallow, hydrogen-like state. A state with no unpaired electron is spin-restricted. Each method has its own state of each charge, which is the lowest that it found, except that one with a spread carrier has to be 0.7 eV lower to count, and one with a carrier trapped elsewhere 0.5 eV. Charges that weren't tried can be lower, as the film itself can trap further carriers. A bond is any contact within 0.45 Å of the covalent radii's sum that no third atom bridges at over 80°. Formation energies have the Fermi level at the method's own valence edge, and exchange atoms with fcc Ag. They leave out what the glass itself gained, where undoing the defect shows a gain. If the Ag held all the change, its formal valence would be the charge. An atom's spin or share is that in its Voronoi cell.", "charges_tried": ["+3", "+2", "+1", "0", "−1"], "site": "1 of 6", "place_angstrom": [5.4, 2.71, 5.97], "the_host_cells_atoms_by_number_of_bonds_in_r2scan": {"O": {"2": 14, "3": 55, "4": 3}, "Ti": {"4": 1, "5": 11, "6": 22, "7": 2}}, "structure_before_relaxing_made_from_the_r2scan_host": {"lattice_angstrom": [[10.664, 0.099, 0.021], [0.099, 10.546, 0.112], [0.021, 0.118, 11.075]], "positions_angstrom": {"O1": [8.8, 3.4, 10.56], "O2": [9.72, 7.33, 10.16], "O3": [4.75, 6.49, 8.78], "O4": [3.1, 1.81, 10.62], "O5": [5.94, 9.86, 2.09], "O6": [5.13, 2.06, 8.07], "O7": [6.82, 10.5, 8.27], "O8": [3.29, 4.92, 2.75], "O9": [7.16, 10.32, 5.16], "O10": [10.29, 5.09, 1.02], "O11": [1.79, 2.48, 8.04], "O12": [2.86, 7.14, 7.31], "O13": [4.77, 0.85, 5.67], "O14": [10.26, 10.37, 5.11], "O15": [7.7, 7.9, 4.35], "O16": [4.46, 7.49, 2.28], "O17": [3.17, 9.18, 0.49], "O18": [6.52, 1.99, 11.0], "O19": [8.03, 10.03, 11.21], "O20": [10.56, 7.24, 7.83], "O21": [1.97, 7.42, 9.89], "O22": [2.68, 9.36, 2.98], "O23": [3.44, 0.05, 8.22], "O24": [3.84, 6.53, 4.94], "O25": [1.55, 10.35, 9.68], "O26": [4.18, 1.03, 3.21], "O27": [5.15, 9.0, 4.48], "O28": [8.65, 10.0, 3.05], "O29": [1.54, 6.83, 1.8], "O30": [9.84, 3.79, 7.91], "O31": [1.67, 1.27, 3.7], "O32": [7.6, 3.96, 4.65], "O33": [9.68, 2.14, 3.57], "O34": [9.09, 7.87, 1.73], "O35": [2.23, 4.7, 11.14], "O36": [9.08, 6.11, 3.54], "O37": [8.79, 5.57, 6.03], "O38": [9.51, 9.46, 8.94], "O39": [1.17, 9.17, 7.6], "O40": [0.3, 9.16, 2.86], "O41": [4.83, 3.27, 4.34], "O42": [8.1, 3.45, 1.87], "O43": [4.47, 4.78, 6.66], "O44": [0.3, 9.07, 0.34], "O45": [8.47, 1.62, 6.17], "O46": [6.2, 7.94, 11.08], "O47": [2.41, 3.32, 5.16], "O48": [3.74, 4.14, 9.2], "O49": [6.92, 1.63, 3.42], "O50": [5.19, 10.28, 10.47], "O51": [0.47, 2.68, 10.43], "O52": [5.61, 3.86, 1.54], "O53": [7.49, 5.64, 0.33], "O54": [6.21, 4.44, 9.73], "O55": [10.56, 7.53, 4.98], "O56": [2.18, 8.62, 5.2], "O57": [6.32, 6.72, 5.97], "O58": [9.71, 1.13, 1.04], "O59": [5.24, 8.75, 7.02], "O60": [1.5, 4.92, 8.7], "O61": [6.12, 5.5, 3.34], "O62": [4.41, 6.05, 11.19], "O63": [0.78, 4.79, 3.56], "O64": [0.85, 3.05, 1.94], "O65": [8.29, 8.88, 6.92], "O66": [8.31, 1.38, 9.09], "O67": [10.45, 3.67, 5.52], "O68": [1.2, 5.61, 6.14], "O69": [10.38, 1.09, 7.86], "O70": [7.39, 6.85, 8.74], "O71": [2.15, 0.57, 5.9], "O72": [7.06, 3.81, 7.34], "Ti73": [9.82, 2.92, 1.1], "Ti74": [3.1, 5.91, 9.79], "Ti75": [6.64, 3.42, 3.13], "Ti76": [5.33, 3.8, 8.12], "Ti77": [3.32, 10.65, 10.24], "Ti78": [4.73, 5.55, 1.94], "Ti79": [8.93, 7.76, 8.34], "Ti80": [7.44, 5.97, 4.61], "Ti81": [0.98, 4.05, 7.27], "Ti82": [3.41, 1.68, 4.71], "Ti83": [3.72, 8.1, 3.95], "Ti84": [9.38, 8.11, 3.58], "Ti85": [5.81, 10.7, 3.7], "Ti86": [1.64, 8.59, 1.57], "Ti87": [0.62, 2.85, 3.87], "Ti88": [0.65, 8.61, 9.5], "Ti89": [4.6, 6.89, 6.95], "Ti90": [1.29, 10.05, 4.34], "Ti91": [9.83, 2.5, 9.2], "Ti92": [6.24, 6.41, 10.04], "Ti93": [1.54, 0.41, 7.6], "Ti94": [1.39, 4.95, 1.73], "Ti95": [1.28, 7.54, 6.52], "Ti96": [9.12, 6.42, 0.58], "Ti97": [3.77, 4.58, 4.9], "Ti98": [5.05, 0.29, 7.38], "Ti99": [10.35, 5.62, 4.93], "Ti100": [9.4, 9.91, 1.3], "Ti101": [5.06, 8.83, 0.93], "Ti102": [8.68, 0.77, 4.37], "Ti103": [2.23, 3.2, 9.84], "Ti104": [8.46, 3.6, 6.33], "Ti105": [6.75, 8.65, 5.86], "Ti106": [7.0, 3.58, 0.18], "Ti107": [6.84, 0.49, 10.09], "Ti108": [8.76, 10.77, 7.73], "Ag109": [5.4, 2.71, 5.97]}}, "gap_in_hse06_ev": 4.27, "gap_in_r2scan_ev": 3.01, "levels": [{"charges": "+3/+2", "above_valence_edge_in_hse06_ev": 1.39, "below_conduction_edge_in_hse06_ev": 2.87, "above_valence_edge_in_r2scan_ev": 0.84}, {"charges": "+2/+1", "above_valence_edge_in_hse06_ev": 1.27, "below_conduction_edge_in_hse06_ev": 3.0, "above_valence_edge_in_r2scan_ev": 0.69}, {"charges": "+1/0", "above_valence_edge_in_hse06_ev": 3.49, "below_conduction_edge_in_hse06_ev": 0.78, "above_valence_edge_in_r2scan_ev": 2.91, "notes_on_hse06": ["Here a carrier lies mainly on the film's atoms beyond the defect's first neighbours at charge 0, in a trap that the film has anyway or that the defect made."]}, {"charges": "0/−1", "above_valence_edge_in_hse06_ev": 3.66, "below_conduction_edge_in_hse06_ev": 0.61, "above_valence_edge_in_r2scan_ev": 2.93, "notes_on_hse06": ["Here a carrier lies mainly on the film's atoms beyond the defect's first neighbours at charge 0 and −1, in a trap that the film has anyway or that the defect made."]}, {"charges": "+3/+1", "above_valence_edge_in_hse06_ev": 1.33, "below_conduction_edge_in_hse06_ev": 2.94, "above_valence_edge_in_r2scan_ev": 0.77}], "vertical_levels": [{"from_charge": "+3", "to_charge": "+2", "above_valence_edge_in_hse06_ev": 2.76, "below_conduction_edge_in_hse06_ev": 1.51}, {"from_charge": "+2", "to_charge": "+3", "above_valence_edge_in_hse06_ev": -0.19, "below_conduction_edge_in_hse06_ev": 4.46, "notes_on_hse06": ["Here it lies within the valence band."]}, {"from_charge": "+2", "to_charge": "+1", "above_valence_edge_in_hse06_ev": 2.3, "below_conduction_edge_in_hse06_ev": 1.97}, {"from_charge": "+1", "to_charge": "+2", "above_valence_edge_in_hse06_ev": 0.26, "below_conduction_edge_in_hse06_ev": 4.01}], "u_by_charge_in_hse06_ev": {"+2": -0.13}, "gained_by_the_glass_itself_in_hse06_ev": 0.04, "states_in_hse06": [{"charge": "+3", "unpaired_electrons": 0, "carriers": "on or beside the defect", "lowest_of_the_charges_tried_at_fermi_levels": "below 1.33 eV", "formation_energy_in_r2scan_ev": -2.38, "correction_included_in_hse06_ev": 1.27, "bonds_of_the_added_Ag": "O at 1.92, O at 1.97, O at 1.97, O at 2.04 Å", "other_minima": [{"uncorrected_energy_over_this_in_hse06_ev": 0.48, "unpaired_electrons": 0}, {"uncorrected_energy_over_this_in_hse06_ev": 0.79, "unpaired_electrons": 2}], "unpaired_electrons_tried_in_either_method": [0, 2], "starts": {"HSE06": 3, "r²SCAN": 32}, "largest_force_ev_per_angstrom": 0.022, "relaxed_positions_of_atoms_that_moved_over_0.15_angstrom": {"O6": [5.28, 1.92, 8.54], "O8": [3.19, 4.96, 2.59], "O12": [2.83, 6.91, 7.47], "O13": [4.72, 1.21, 6.02], "O20": [10.42, 7.06, 7.53], "O24": [3.71, 6.42, 4.92], "O26": [4.18, 1.06, 3.49], "O30": [9.87, 3.68, 7.8], "O32": [7.47, 3.8, 4.71], "O35": [2.1, 4.78, 11.02], "O39": [1.21, 9.03, 7.69], "O41": [4.26, 3.57, 4.45], "O42": [8.28, 3.48, 1.78], "O43": [4.43, 4.56, 7.0], "O47": [2.06, 3.17, 5.35], "O48": [3.76, 4.19, 9.37], "O60": [1.54, 4.86, 8.48], "O61": [6.33, 5.43, 3.25], "O62": [4.7, 6.0, 11.33], "O63": [1.01, 4.78, 3.62], "O68": [1.37, 5.51, 5.95], "Ti73": [9.97, 2.9, 0.93], "Ti74": [2.84, 6.02, 9.22], "Ti75": [6.9, 3.4, 2.9], "Ti76": [5.29, 3.7, 8.48], "Ti81": [1.04, 3.83, 7.02], "Ti82": [3.32, 1.71, 4.92], "Ti88": [0.62, 8.69, 9.63], "Ti94": [1.43, 5.0, 1.57], "Ti97": [2.83, 4.85, 4.51], "Ti98": [5.06, 0.35, 7.55], "Ti106": [7.16, 3.62, 0.11], "Ag109": [5.71, 3.86, 5.75]}}, {"charge": "+2", "unpaired_electrons": 1, "carriers": "on or beside the defect", "formation_energy_in_r2scan_ev": -1.53, "correction_included_in_hse06_ev": 0.78, "bonds_of_the_added_Ag": "O at 2.06, O at 2.08, O at 2.27, O at 2.30, O at 2.51 Å", "atoms_with_most_spin": [{"atom": "Ag109", "spin": 0.48}, {"atom": "O32", "spin": 0.17, "from_the_added_atom_angstrom": 2.1, "bonds": "Ti at 1.97, Ti at 1.99, Ag at 2.08, Ti at 2.11 Å"}, {"atom": "O72", "spin": 0.12, "from_the_added_atom_angstrom": 2.3, "bonds": "Ti at 1.77, Ti at 1.99, Ag at 2.27 Å"}, {"atom": "O13", "spin": 0.12, "from_the_added_atom_angstrom": 2.1, "bonds": "Ti at 1.85, Ti at 1.91, Ag at 2.06 Å"}], "unpaired_electrons_tried_in_either_method": [1], "starts": {"HSE06": 2, "r²SCAN": 18}, "largest_force_ev_per_angstrom": 0.024, "relaxed_positions_of_atoms_that_moved_over_0.15_angstrom": {"O1": [8.89, 3.46, 10.43], "O6": [5.34, 1.93, 8.66], "O8": [3.2, 4.97, 2.54], "O12": [2.82, 6.84, 7.46], "O13": [4.59, 1.34, 6.18], "O18": [6.68, 2.07, 11.09], "O20": [10.43, 7.09, 7.53], "O24": [3.72, 6.34, 4.9], "O26": [4.18, 0.85, 3.59], "O32": [7.46, 3.93, 4.73], "O33": [9.62, 2.04, 3.66], "O35": [2.13, 4.77, 11.02], "O39": [1.24, 9.02, 7.71], "O41": [4.07, 3.38, 4.34], "O42": [8.28, 3.52, 1.79], "O43": [4.59, 4.6, 6.82], "O46": [6.16, 8.03, 10.95], "O47": [1.97, 3.13, 5.4], "O49": [6.73, 1.77, 3.37], "O59": [5.28, 9.09, 7.01], "O60": [1.55, 4.87, 8.5], "O61": [6.28, 5.49, 3.25], "O62": [4.58, 6.02, 11.21], "O63": [1.02, 4.75, 3.62], "O67": [10.3, 3.71, 5.42], "O68": [1.35, 5.49, 5.96], "O71": [2.13, 0.41, 5.93], "O72": [7.03, 3.62, 7.33], "Ti73": [9.95, 2.89, 0.92], "Ti74": [2.89, 6.02, 9.25], "Ti75": [6.89, 3.53, 2.89], "Ti76": [5.35, 3.64, 8.39], "Ti81": [1.01, 3.85, 7.05], "Ti82": [3.23, 1.69, 4.88], "Ti88": [0.62, 8.68, 9.64], "Ti89": [4.59, 6.33, 6.8], "Ti93": [1.52, 0.27, 7.67], "Ti94": [1.41, 4.99, 1.57], "Ti97": [2.84, 4.72, 4.47], "Ti98": [5.04, 0.24, 7.6], "Ti102": [8.74, 0.66, 4.46], "Ti106": [7.18, 3.66, 0.08], "Ag109": [5.94, 2.76, 5.53]}}, {"charge": "+1", "unpaired_electrons": 0, "carriers": "on or beside the defect", "lowest_of_the_charges_tried_at_fermi_levels": "above 1.33 eV and below 3.49 eV", "formation_energy_in_r2scan_ev": -0.85, "correction_included_in_hse06_ev": 0.33, "bonds_of_the_added_Ag": "O at 2.18, O at 2.35, O at 2.37, O at 2.46 Å", "unpaired_electrons_tried_in_either_method": [0, 2], "starts": {"HSE06": 2, "r²SCAN": 14}, "largest_force_ev_per_angstrom": 0.042, "relaxed_positions_of_atoms_that_moved_over_0.15_angstrom": {"O6": [5.27, 1.98, 8.44], "O8": [3.2, 4.99, 2.54], "O12": [2.83, 6.86, 7.44], "O13": [4.5, 1.03, 6.04], "O20": [10.45, 7.1, 7.56], "O24": [3.72, 6.37, 4.9], "O26": [4.19, 0.93, 3.46], "O35": [2.13, 4.76, 11.02], "O39": [1.23, 9.04, 7.69], "O41": [4.06, 3.39, 4.34], "O42": [8.27, 3.5, 1.79], "O43": [4.59, 4.64, 6.79], "O46": [6.16, 8.03, 10.95], "O47": [1.98, 3.12, 5.39], "O59": [5.3, 8.97, 7.03], "O60": [1.55, 4.87, 8.49], "O61": [6.29, 5.51, 3.24], "O62": [4.62, 6.01, 11.24], "O63": [1.03, 4.74, 3.62], "O67": [10.33, 3.73, 5.43], "O68": [1.36, 5.5, 5.96], "O71": [2.02, 0.43, 5.9], "Ti73": [9.94, 2.91, 0.91], "Ti74": [2.88, 6.02, 9.2], "Ti75": [6.9, 3.5, 2.95], "Ti76": [5.37, 3.69, 8.33], "Ti81": [1.02, 3.84, 7.02], "Ti82": [3.26, 1.68, 4.83], "Ti89": [4.62, 6.39, 6.79], "Ti94": [1.42, 4.98, 1.56], "Ti97": [2.85, 4.72, 4.47], "Ti98": [5.01, 0.17, 7.55], "Ti106": [7.13, 3.64, 0.11], "Ag109": [5.97, 2.6, 5.68]}}, {"charge": "0", "unpaired_electrons": 1, "carriers": "some trapped elsewhere in the film", "lowest_of_the_charges_tried_at_fermi_levels": "above 3.49 eV and below 3.66 eV", "formation_energy_in_r2scan_ev": 2.07, "bonds_of_the_added_Ag": "O at 2.18, O at 2.34, O at 2.37, O at 2.44 Å", "atoms_with_most_spin": [{"atom": "Ti74", "spin": 0.85, "from_the_added_atom_angstrom": 5.9, "bonds": "O at 1.97, O at 2.07, O at 2.09, O at 2.13, O at 2.17, O at 2.20, O at 2.30 Å"}], "unpaired_electrons_tried_in_either_method": [1], "starts": {"HSE06": 2, "r²SCAN": 17}, "largest_force_ev_per_angstrom": 0.031, "relaxed_positions_of_atoms_that_moved_over_0.15_angstrom": {"O3": [4.9, 6.49, 8.7], "O6": [5.36, 1.93, 8.47], "O8": [3.23, 4.99, 2.52], "O12": [2.89, 6.93, 7.45], "O13": [4.5, 1.06, 6.07], "O20": [10.51, 7.08, 7.6], "O24": [3.73, 6.35, 4.88], "O26": [4.17, 0.91, 3.48], "O41": [4.05, 3.38, 4.32], "O42": [8.27, 3.5, 1.8], "O43": [4.56, 4.6, 6.82], "O47": [1.98, 3.12, 5.4], "O48": [3.83, 4.04, 9.28], "O49": [6.79, 1.74, 3.36], "O59": [5.31, 8.98, 7.03], "O60": [1.6, 4.8, 8.53], "O61": [6.27, 5.51, 3.23], "O63": [1.06, 4.76, 3.62], "O67": [10.31, 3.75, 5.41], "O68": [1.38, 5.5, 5.96], "O71": [2.03, 0.42, 5.91], "Ti73": [9.95, 2.9, 0.92], "Ti74": [3.07, 5.97, 9.53], "Ti75": [6.89, 3.52, 2.95], "Ti76": [5.39, 3.66, 8.34], "Ti81": [1.05, 3.88, 7.11], "Ti82": [3.24, 1.68, 4.84], "Ti89": [4.59, 6.35, 6.85], "Ti95": [1.39, 7.44, 6.62], "Ti97": [2.85, 4.72, 4.49], "Ti98": [5.03, 0.18, 7.55], "Ti106": [7.14, 3.63, 0.11], "Ag109": [5.95, 2.65, 5.67]}}, {"charge": "−1", "unpaired_electrons": 2, "carriers": "some trapped elsewhere in the film", "lowest_of_the_charges_tried_at_fermi_levels": "above 3.66 eV", "formation_energy_in_r2scan_ev": 5.0, "correction_included_in_hse06_ev": -0.23, "bonds_of_the_added_Ag": "O at 2.19, O at 2.35, O at 2.40, O at 2.44 Å", "atoms_with_most_spin": [{"atom": "Ti74", "spin": 0.85, "from_the_added_atom_angstrom": 5.8, "bonds": "O at 1.97, O at 2.08, O at 2.09, O at 2.12, O at 2.18, O at 2.18, O at 2.25 Å"}, {"atom": "Ti90", "spin": 0.84, "from_the_added_atom_angstrom": 5.9, "bonds": "O at 2.01, O at 2.02, O at 2.04, O at 2.07, O at 2.10, O at 2.10 Å"}], "other_minima": [{"uncorrected_energy_over_this_in_hse06_ev": 0.76, "unpaired_electrons": 0}, {"uncorrected_energy_over_this_in_hse06_ev": 1.21, "unpaired_electrons": 0}], "unpaired_electrons_tried_in_either_method": [0, 2], "starts": {"HSE06": 5, "r²SCAN": 22}, "largest_force_ev_per_angstrom": 0.028, "relaxed_positions_of_atoms_that_moved_over_0.15_angstrom": {"O3": [4.93, 6.42, 8.68], "O6": [5.37, 1.93, 8.46], "O8": [3.22, 4.98, 2.52], "O12": [2.93, 6.9, 7.49], "O13": [4.51, 1.04, 6.06], "O14": [10.09, 10.26, 5.23], "O20": [10.51, 7.07, 7.59], "O22": [2.65, 9.18, 3.07], "O24": [3.77, 6.29, 4.87], "O26": [4.15, 0.85, 3.49], "O33": [9.63, 2.04, 3.69], "O39": [1.24, 9.05, 7.71], "O41": [4.03, 3.34, 4.28], "O42": [8.26, 3.48, 1.81], "O43": [4.55, 4.55, 6.81], "O47": [2.01, 3.15, 5.48], "O48": [3.82, 4.02, 9.28], "O49": [6.75, 1.74, 3.37], "O56": [2.32, 8.41, 5.31], "O59": [5.3, 8.96, 7.04], "O60": [1.6, 4.8, 8.54], "O61": [6.27, 5.49, 3.24], "O63": [1.06, 4.75, 3.64], "O67": [10.32, 3.77, 5.45], "O68": [1.39, 5.52, 5.98], "O71": [2.03, 0.45, 5.95], "Ti73": [9.94, 2.89, 0.93], "Ti74": [3.08, 5.95, 9.53], "Ti75": [6.88, 3.51, 2.96], "Ti76": [5.4, 3.66, 8.34], "Ti81": [1.05, 3.88, 7.11], "Ti82": [3.21, 1.66, 4.85], "Ti89": [4.61, 6.31, 6.84], "Ti90": [1.28, 9.92, 4.47], "Ti95": [1.44, 7.44, 6.64], "Ti97": [2.85, 4.69, 4.5], "Ti98": [5.03, 0.17, 7.55], "Ag109": [5.92, 2.66, 5.66]}}]}